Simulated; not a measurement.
{"formula": "Ba3In2O6", "space_group": "I4/mmm", "property": "point defect", "of": {"defect": "In on Ba's site", "site": ["Ba", "2a", 0, 0, 0]}, "method": {"name": "r²SCAN supercell at one k-point, searched from several starting structures in PBEsol, corrected for its size, and set against HSE06's band edges", "program": "VASP 6.6.1, with our DFT code for the band edges and the permittivity, and pydefect 0.10.1 for the correction", "known_error": "This sort of defect wasn't checked systematically, but donors' levels deeper than 0.1 eV were 0.4 eV from measured ones on average, and anion vacancies' 0.6 eV; formation energies were 0.5 eV off for Schottky and Frenkel pairs, nearly all in halides, and a like calculation of neutral oxygen vacancies was 0.8 eV off."}, "notes": ["Charges from +1 to −1 were calculated, in a supercell of 99 atoms whose images lie 12.6 Å apart. There, at one mean-value k-point, away from Γ, VASP relaxed nine defect structures with PBEsol, and then, with r²SCAN, the best at each charge that the defect held. A relaxation stops, often at its first step in the second functional, once it is predicted to gain under 4 meV more in the first or 8 meV in the second, and that gain is counted. One that runs out of steps may have up to 50 meV left. The size correction (after Kumagai and Oba) uses a static permittivity of 17 to 25 by axis. Of two sites it is on the one that is lowest at a charge of +1, by 0.05 eV in PBEsol. Its other charges were started only there, and on another site its levels may differ.", "The remaining notes are on the crystal's structure and ground state.", "The gap of an oxide of Zn, Cd, In or tetravalent Sn in r²SCAN is often half the real one."], "caution": "Some of these results are doubtful; see the notes after them.", "values": {"host_band_gap_eV": 2.1, "stable_charges": [1, 0], "transition_levels": [{"charges": "+1/0", "above_valence_band_eV": 2.09, "below_conduction_band_eV": 0.01, "kind": "shallow donor"}], "formation_energy_with_fermi_level_at_valence_band_top_eV": {"+1": -0.74, "0": 1.34}, "formation_energy_with_fermi_level_in_mid_gap_eV": 0.31, "growth_for_these_energies": {"favours_the_defect": "most", "chemical_potentials_from_elements_at_0_K_eV": {"In": -0.01, "Ba": -2.52}, "in_equilibrium_with": ["solid BaIn₇ (structure by analogy)", "solid BaIn₂O₄ from OQMD"]}, "opposite_growth": {"chemical_potentials_from_elements_at_0_K_eV": {"In": -3.35, "Ba": -4.42}, "in_equilibrium_with": ["O₂ gas at 1000 K and 1 bar", "solid BaO from the Materials Project"], "adds_to_formation_energy_eV": 1.43}}, "structure": {"cell": {"a": 4.203, "c": 21.653}, "sites": [["Ba", "2a", 0, 0, 0], ["Ba", "4e", 0, 0, 0.1831], ["In", "4e", 0, 0, 0.3977], ["O", "4e", 0, 0, 0.3016], ["O", "8g", 0, 0.5, 0.084]], "relaxed_in": "r²SCAN", "starting_structure": "a measured one from the Crystallography Open Database"}, "ground_state": {"method": "r²SCAN", "program": "our DFT code", "energy_above_hull_meV_per_atom": 0, "magnetic_order": "none"}, "notes_on_the_results": {"notes": ["Aligned by the mean electrostatic potential, HSE06's valence-band top lies 0.57 eV below r²SCAN's, and its conduction-band bottom 0.19 eV above r²SCAN's, whose gap is 1.33 eV with the supercell's settings. Unless it is said below, a deep level stays put while those edges move, so its depth changes by that edge's shift.", "The level (+1/0) is shallow: no deeper state of its electron was found by a search that began in PBEsol, and a hydrogen-like model with a calculated band mass of 0.37 free-electron masses binds it by roughly 0.01 eV.", "At a charge of +1, it has 8 O at 2.41 to 2.48 Å, where Ba had 8 O at 2.78 Å.", "At a charge of −1 the extra electrons spread widely from each of the search's usual starting structures that settled in PBEsol, whose conduction band lies too low. So four distorted starting structures were relaxed again at a k-point where that band lies 0.74 eV higher. None gave a settled structure with those electrons localised in the gap. A DX centre isn't ruled out.", "O₂ is taken as no richer than at 1000 K and 1 bar, and all else is at 0 K. With the Fermi level less than 0.74 eV above the valence-band top its energy is below zero, so it would form until it had pushed the Fermi level back.", "Places off the site weren't searched at a charge of +1, and so small an ion may lie lower at one. Only the nearest neighbours are listed, so longer bonds may be left out."]}, "run_times": {"this_property": ["Our DFT code, r²SCAN single point (11 atoms, 64 k-points): 6 s on 4 vCPUs (AMD EPYC).", "Our DFT code, HSE06 single point with band energies (11 atoms, 147 k-points, bands at 2 k-points): 84 s on 16 vCPUs (AMD EPYC).", "Our DFT code, r²SCAN single point with band energies (11 atoms, 147 k-points, bands at 4 k-points): 22 s on 4 vCPUs (Intel Xeon).", "Our DFT code, r²SCAN DFPT Γ-point phonons, permittivity and Born charges with their ground state (11 atoms, 100 k-points, further k-points of its own for the field's response): 35 s on 16 vCPUs (AMD EPYC).", "pydefect, finite-size charge corrections, 8 runs: 2 to 3 s each on 4 vCPUs, summing to 19 s.", "Its runs, timed or not, include those on the perfect crystal, and any on an element, but not those behind its hull of competing phases."]}}